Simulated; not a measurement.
{"fragment": "Ni(EtCp)2", "formula": "NiC14H18", "abbreviations": {"EtCp": "ethylcyclopentadienyl, C7H9"}, "face": "Ni(111)", "about": "Part of a network of reactions for the thermal atomic layer deposition of Ni on itself. The slab was cut from the crystal at rev-vdW-DF2's lattice (a = 3.497 Å), and is 6.1 Å thick, with its lowest 50% of atoms held. It's a magnet in rev-vdW-DF2, with up to 0.7 μB on an atom, and the learned potentials that proposed its structures take no spin. In rev-vdW-DF2's tests of this slab with Cl, CO and an adatom, a finer k-mesh than the energies' moved an energy of adsorption by up to 0.01 eV (0.8%), a wider cell (where the site was the same) by 0.007 eV (0.4%), and more held layers by 0.01 eV (0.6%), where the percentages are of those energies' mean size. r²SCAN+rVV10 makes the clean slab a stronger magnet than rev-vdW-DF2 does (0.81 μB an atom against 0.65), and can stand apart on it: counted from CH₄ and H₂, it puts a C atom 0.48 eV higher, against at most 0.13 on the pure metals without spin.", "method": "Plane-wave PAW DFT. rev-vdW-DF2 made the structures and vibrations, from starts that learned potentials proposed, and r²SCAN+rVV10, optB88-vdW and RPBE are single points on those structures. optB88-vdW is close kin to rev-vdW-DF2, so their agreement shows little, and RPBE has no dispersion, so it binds large fragments too weakly. A star marks what is adsorbed. Each fragment is alone in its cell on a clean face, where a film that grows is crowded and rough. Energies are electronic, with no zero-point energy unless they say so. The slab is Ni100, with its lowest 50 atoms held, in a cell of 1.32 nm² by 25 Å, with a dipole correction. Its k-mesh is 2×2 shifted for structures and 2×2 shifted for energies, which are extrapolated from a Gaussian smearing of 0.2 eV. Each energy had a search for lower electronic states. rev-vdW-DF2's also tested for a magnet, and the other methods have spin only where it found one. Free molecules and solids were relaxed in rev-vdW-DF2 too, in cells and meshes of their own, and each method has one cutoff for them and the slab. Atoms count as bonded within 1.22 times the sum of their covalent radii plus 0.1 Å, and hollows of different stacking aren't told apart. Wavenumbers are with the slab held still, so by the reduced mass the stretch of a bond to one of its atoms is too low, by up to about half where that atom is much the lighter.", "search": "The learned potential PET-MAD relaxed 112 starts, which were made by bringing the free molecule down onto the face, so a form that lies behind a barrier isn't among them. It then tried 96 changes to the lowest. Another learned potential relaxed 144 more starts. DFT relaxed 4 of the proposed structures. Its metal stayed off the slab. ", "known_errors": ["Against 9 binding energies of H, O and small molecules on Ru, Rh and Ir, derived from measurements, the mean absolute error was 0.33 eV (29% of the mean size) in rev-vdW-DF2, 0.49 (43%) in r²SCAN+rVV10, 0.33 (29%) in optB88-vdW and 0.29 (25%) in RPBE. In rev-vdW-DF2, all of them were too strong. RPBE's error is mostly that of NH₃ and two alkanes, which it binds too weakly or not at all. In rev-vdW-DF2, 7 differences between them of over 0.2 eV (0.61 on average) were 25% off, and 100% had the right sign. So rev-vdW-DF2 missed our pass mark (0.2 eV and 25%, with differences under 50% off and 85% right in sign). Trends between faces are barely tested. No measured case had a halogen, a precursor or a large ligand, or was on Mo or a compound.", "In all 26 whole reactions that were checked against tabulated enthalpies (of metal halides, carbonyls and RuO₄), all four methods put the way from the gaseous precursor to the film too far uphill, by a mean 1.6 to 1.9 eV a molecule (47% to 57% of the mean size). Their spread doesn't show this error, and how it's shared among the steps is unknown.", "A random 75 early fragments were searched again, about three times as hard and from another seed. In rev-vdW-DF2 that found a state over 0.1 eV lower (3% of a mean formation energy) in 6 of them, by at most 0.8 eV. The larger ones among them had had about 50 to 65 starts on PET-MAD, where later ones have 112."], "adsorption_energy_eV": {"reaction": "Ni(EtCp)2(g) → Ni(EtCp)2*", "unpaired_electrons_in_the_gas": 2, "rev-vdW-DF2": -2.01, "r²SCAN+rVV10": -1.93, "optB88-vdW": -2.01, "RPBE": 0.13, "range": "2.14 eV, 141% of their mean size (0.08 eV without RPBE)", "signs": "differ, but only by RPBE's"}, "formation_energy_eV": {"reaction": "Ni(solid) + 14 CH4(g) → Ni(EtCp)2* + 19 H2(g)", "rev-vdW-DF2": 13.11, "r²SCAN+rVV10": 14.69, "optB88-vdW": 13.04, "RPBE": 17.14, "range": "4.10 eV, 28% of their mean size (1.65 eV without RPBE)", "signs": "agree"}, "desorption": {"about": "Whole, by detailed balance with an ideal gas, assuming that every collision sticks with no barrier, on 15 sites a nm². It may react sooner. The adsorbate's atoms vibrate harmonically on a rigid slab, with imaginary modes and those under 50 cm⁻¹ raised to that, which understates the entropy of what is loosely bound.", "°C": [200, 300, 400], "rev-vdW-DF2_zero_point_change_on_adsorbing_eV": -0.05, "free_energy_of_adsorption_at_10_Pa_eV": {"rev-vdW-DF2": [-0.55, -0.24, 0.06], "r²SCAN+rVV10": [-0.47, -0.16, 0.14], "optB88-vdW": [-0.55, -0.24, 0.06]}, "log10_rate_constant_per_s": {"rev-vdW-DF2": [-2.1, 1.6, 4.1], "r²SCAN+rVV10": [-1.3, 2.2, 4.7], "optB88-vdW": [-2.2, 1.5, 4.1], "range": [0.9, 0.7, 0.6]}, "unbound_at_this_structure_or_too_weakly_bound_for_a_rate_in": ["RPBE"]}, "in_rev-vdW-DF2": {"bonded": "C to 1 Ni (×2); C to 3 Ni", "bonds_to_the_slab_Å": {"C28–Ni(s)": [2.13], "C30–Ni(s)": [2.14, 2.25, 2.32], "C32–Ni(s)": [2.07]}, "own_bonds_Å": {"C2–C6": 1.53, "Ni1–C9": 2.13, "C6–C9": 1.5, "Ni1–C10": 2.12, "C9–C10": 1.44, "Ni1–C12": 2.14, "C10–C12": 1.43, "Ni1–C14": 2.12, "C12–C14": 1.43, "Ni1–C16": 2.11, "C9–C16": 1.43, "C14–C16": 1.43, "C18–C22": 1.53, "Ni1–C25": 2.04, "C22–C25": 1.5, "Ni1–C26": 2.0, "C25–C26": 1.43, "Ni1–C28": 2.19, "C26–C28": 1.45, "C28–C30": 1.48, "Ni1–C32": 2.32, "C25–C32": 1.46, "C30–C32": 1.48}, "bader_charge_e": 0.04, "bader_charges_e": {"Ni1": 0.63, "C2": 0.03, "C6": 0.06, "C9": -0.09, "C10": -0.12, "C12": -0.1, "C14": -0.1, "C16": -0.12, "C18": 0.03, "C22": 0.05, "C25": -0.09, "C26": -0.12, "C28": -0.16, "C30": -0.21, "C32": -0.15}, "work_function_eV": {"clean": 5.34, "with_it": 3.96}, "d_band_centre_of_the_bonded_atoms_when_clean_eV": -1.46, "moment_of_the_cell_μB": {"clean": 64.57, "with_it": 62.68}, "largest_move_of_a_slab_atom_Å": 0.12, "wavenumbers_cm-1": "35 40 48 56 63 70 86 100 102 120 127 138 181 206 223 233 236 255 279 285 301 327 389 402 417 460 519 564 576 602 616 718 747 753 760 771 782 786 814 833 838 859 863 887 896 928 969 970 987 1009 1015 1031 1038 1042 1043 1051 1057 1144 1170 1188 1208 1215 1237 1243 1279 1288 1300 1326 1329 1348 1361 1366 1387 1398 1415 1424 1436 1442 1449 1451 1459 2719 2791 2905 2923 2930 2936 2952 2991 2994 3010 3014 3077 3086 3119 3124 3133 3143 3154", "poses_and_their_eV_above_it_on_the_structures_mesh": [["C to 1 Ni (×2); C to 3 Ni", 0.0], ["C to 1 Ni (×2); C to 3 Ni", 0.02], ["C to 1 Ni (×2)", 0.08]], "structure_Å": "Ni1 0.00 0.00 4.12; C2 -2.30 3.11 3.83; H3 -1.50 3.02 3.09; H4 -3.15 3.59 3.32; H5 -1.95 3.80 4.62; C6 -2.71 1.76 4.41; H7 -3.53 1.91 5.14; H8 -3.16 1.13 3.61; C9 -1.61 1.00 5.09; C10 -1.63 -0.40 5.41; H11 -2.44 -1.09 5.17; C12 -0.42 -0.74 6.08; H13 -0.14 -1.73 6.43; C14 0.38 0.43 6.16; H15 1.37 0.51 6.59; C16 -0.35 1.51 5.55; H17 -0.01 2.53 5.45; C18 3.27 1.74 3.74; H19 2.65 2.00 4.60; H20 4.33 1.85 4.03; H21 3.08 2.47 2.94; C22 3.00 0.32 3.26; H23 3.65 0.10 2.39; H24 3.28 -0.42 4.03; C25 1.59 0.06 2.84; C26 0.93 -1.21 2.82; H27 1.37 -2.16 3.13; C28 -0.39 -1.05 2.24; H29 -1.21 -1.74 2.38; C30 -0.53 0.35 1.77; H31 -1.51 0.87 1.94; C32 0.72 1.03 2.17; H33 0.77 2.10 2.39; Ni(s) -0.34 -1.15 0.11; Ni(s) -1.59 1.01 0.04; Ni(s) 0.93 1.03 0.11"}, "run_times": ["a search for a fragment's poses with the learned potential PET-MAD (133 atoms): 2,080 s on 16 vCPUs (AMD EPYC).", "relaxations with a learned potential, and not DFT (133 atoms): 29 s on one shared H100.", "rev-vdW-DF2 relaxation of a slab, 5 runs (100 to 133 atoms): 535 to 2,774 s each on 16 vCPUs (AMD EPYC, Intel Xeon).", "rev-vdW-DF2 single point on a slab, with a search for lower electronic states, 3 runs (100 to 133 atoms): 309 to 577 s each on 16 vCPUs (AMD EPYC, Intel Xeon).", "r²SCAN+rVV10 single point on a slab, with a search for lower electronic states, 2 runs (100 to 133 atoms): 726 to 732 s each on 16 vCPUs (AMD EPYC, Intel Xeon).", "optB88-vdW single point on a slab, with a search for lower electronic states, 2 runs (100 to 133 atoms): 378 to 526 s each on 16 vCPUs (AMD EPYC, Intel Xeon).", "RPBE single point on a slab, with a search for lower electronic states, 2 runs (100 to 133 atoms): 349 to 389 s each on 16 vCPUs (Intel Xeon).", "rev-vdW-DF2 force constants of an adsorbate by finite differences in the DFT code, 6 runs (133 atoms): 1,334 to 5,667 s each on 16 vCPUs (AMD EPYC, Intel Xeon)."]}